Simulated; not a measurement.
{"formula": "La4Cd2TlIn", "space_group": "R-3m", "property": "orbital make-up of the electronic states", "method": {"name": "r²SCAN, with Löwdin's projections of the states", "program": "our DFT code", "known_error": "In our tests on 61 crystals, our DFT code and VASP agreed within 0.05 eV on a centre and 1 point on a share nine times in ten, but another choice of orbitals often changes a share by 10 to 60% of itself, and typically moves a centre by 0.1 eV, or by 0.3 for an early metal's d and 0.7 for a metal's p."}, "notes": ["Our DFT code projects the states on free atoms' orbitals, made orthogonal by Löwdin's method, and our own script averages over energy, so counts and shares are approximate.", "A shell's centre is the mean energy of the middle 80% of its filled states, over all its element's atoms, and its marks are the means around their 10% and 90% points. Its count includes its share of the bonds, so a formally empty shell has one too.", "In our tests against measurement (in arXiv:1505.05245 and arXiv:2007.11150), r²SCAN put the d states of Zn and Cd 1.6 to 3.2 eV too high.", "Energies are from the Fermi level, and states are counted down to −12 eV, or −17 for La 5d, Cd 4d, Tl 6s, Tl 6p, In 5s and In 5p. A shell may have gaps between its marks, so its centre is a mean and needn't be a level. Weight in a distant band can pull a mark far out, and the centre too.", "Densities of states are of both spins, and are converged to about 5%, except beside narrow peaks and in dips. Those at the Fermi level are averaged over about 0.1 eV, so beside a steep edge they take in its tail.", "The rest of the states lies in shells that aren't named, such as most elements' outer s, or in no orbital, as between the atoms. Most metals' empty p shells aren't projected on, so their neighbours' counts and shares take in part of that weight.", "The d shell of La is wide enough to take in part of the neighbours' states, so its weight in the filled states and at the Fermi level can be too high.", "The f shell of La is empty in the free atom, so its count is mixed in from other states, and its weight in the filled states and at the Fermi level depends much on the projection.", "These states are calculated without spin–orbit coupling, which would split In 5p and Tl 6p."], "caution": "The crystal's structure or ground state is in some doubt; see the notes after the results.", "values": {"filled_shells": {"La 5d": {"electrons_per_atom": 2.3, "centre_eV": -1.56, "lower_mark_eV": -4.9, "upper_mark_eV": -0.2}, "La 4f": {"electrons_per_atom": 0.1, "centre_eV": -0.96, "lower_mark_eV": -3.9, "upper_mark_eV": -0.2}, "Cd 4d": {"electrons_per_atom": 9.9, "centre_eV": -9.04, "lower_mark_eV": -9.1, "upper_mark_eV": -9.0}, "Tl 6s": {"electrons_per_atom": 1.4, "centre_eV": -6.64, "lower_mark_eV": -7.1, "upper_mark_eV": -5.1}, "Tl 6p": {"electrons_per_atom": 2.3, "centre_eV": -1.28, "lower_mark_eV": -3.2, "upper_mark_eV": -0.4}, "In 5s": {"electrons_per_atom": 1.2, "centre_eV": -5.32, "lower_mark_eV": -5.9, "upper_mark_eV": -3.6}, "In 5p": {"electrons_per_atom": 2.3, "centre_eV": -1.3, "lower_mark_eV": -3.2, "upper_mark_eV": -0.4}}, "states_at_the_fermi_level_per_eV_per_atom": 0.52, "mean_states_per_eV_per_atom_in_ranges_from_the_fermi_level": {"−1.5 to 0 eV": 0.85, "−0.3 to 0 eV": 0.74, "0 to 0.3 eV": 0.68, "0 to 1.5 eV": 1.29}, "shares_at_the_fermi_level_percent": {"La 5d": 73, "La 4f": 6, "Tl 6p": 3, "In 5p": 3, "In 5s": 1, "Tl 6s": 1, "the rest": 12}, "states_at_the_fermi_level_per_eV_per_atom_of_its_element": {"La 5d": 0.76, "La 4f": 0.068, "Cd 4d": 0.006, "Tl 6s": 0.031, "Tl 6p": 0.14, "In 5s": 0.035, "In 5p": 0.13}}, "structure": {"cell": {"a": 5.591, "c": 27.398}, "sites": [["La", "6c", 0, 0, 0.1249], ["La", "6c", 0, 0, 0.3749], ["Cd", "6c", 0, 0, 0.2492], ["Tl", "3a", 0, 0, 0], ["In", "3b", 0, 0, 0.5]], "relaxed_in": "r²SCAN", "starting_structure": "a calculated one from the Alexandria database"}, "ground_state": {"method": "r²SCAN", "program": "our DFT code", "energy_above_hull_meV_per_atom": 0, "magnetic_order": "ferromagnetic"}, "notes_on_the_results": {"notes": ["Within 1.5 eV of the Fermi level the density of states, per eV and atom and averaged over about 0.1 eV, is highest (2.72) at the upper end of that range. Within 1.5 eV of the Fermi level it is lowest (0.52) at the Fermi level.", "The remaining notes are on the crystal's structure and ground state.", "DFT often gives a metal weak moments that the real one lacks, so this one's may not be real."]}, "run_times": {"this_property": ["Our DFT code, r²SCAN single point with density of states (8 atoms, 8×8×8 k-mesh, 14×14×14 k-mesh for the density of states, spin-polarised): 2.0 min on 16 vCPUs (Intel Xeon)."]}}